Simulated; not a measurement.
{"formula": "Mn3Fe2Ge3O12", "space_group": "Ia-3d", "property": "dielectric response", "method": {"name": "r²SCAN+U (U = 1.7 eV on Mn and 2.5 eV on Fe) finite displacements for the vibrations and the Born charges, by forces and Berry phases, and HSE06 perturbation theory for the electronic permittivity, at 0 K, in its magnetic order", "program": "dft", "known_error": "In our tests of this method on magnetic insulators in which HSE06 gave a value, most of them with a U, the electronic permittivity was typically 5% from the measured one (12 crystals, whose mean errors reached 10%), and the static one typically 7% (15, many measured at room temperature, whose mean errors reached 21%)."}, "notes": ["Perturbation theory here doesn't take r²SCAN with spin, so the electronic permittivity is HSE06's, on the same structure.", "The indices and the reflectance, at normal incidence, hold well below the gap and above the vibrations, and the polarisability is by Clausius and Mossotti's relation.", "Tensors have x along a and y in the plane of a and b, and a Born tensor is that of the atom at its site's listed position, with a row for each direction of the field.", "The listed frequencies are harmonic, at Γ and transverse, with each degenerate set given once. Stability away from Γ wasn't calculated.", "The remaining notes are on the crystal's structure and ground state.", "In our tests on oxides, the gap in r²SCAN with a U missed measured ones by 0.5 eV on average, and was about as often too wide as too narrow.", "r²SCAN+U can choose the wrong magnetic order, or give one to a crystal that really has none."], "values": {"static_permittivity": 19.4, "electronic_permittivity": 4.09, "ionic_permittivity": 15.3, "refractive_index": 2.02, "principal_refractive_indices": [2.022, 2.022, 2.022], "birefringence": 0.0, "reflectance_below_the_gap": 0.114, "electronic_polarisability_Å3_per_formula_unit": 26.8, "static_permittivity_tensor": [[19.4, 0, 0], [0, 19.4, 0], [0, 0, 19.4]], "electronic_permittivity_tensor": [[4.09, 0, 0], [0, 4.09, 0], [0, 0, 4.09]], "born_charges_e": [{"site": "Mn", "mean": 2.57, "tensor": [[2.65, 0, 0], [0, 2.53, 0.15], [0, 0.15, 2.53]]}, {"site": "Fe", "mean": 3.87, "tensor": [[3.87, -0.29, 0.03], [0.03, 3.87, -0.29], [-0.29, 0.03, 3.87]]}, {"site": "Ge", "mean": 3.48, "tensor": [[3.79, 0, 0], [0, 3.32, -0.4], [0, 0.4, 3.32]]}, {"site": "O", "mean": -2.16, "tensor": [[-1.97, 0.03, -0.42], [0.14, -1.73, 0.02], [-0.55, 0.1, -2.76]]}], "infrared_active_frequencies_cm-1": [65, 82, 113, 139, 168, 211, 218, 239, 267, 290, 356, 378, 412, 487, 670, 699, 754], "permittivity_that_each_adds": [2.76, 0.71, 3.0, 0.01, 0.01, 0.12, 1.27, 3.44, 0.0, 1.26, 1.05, 0.08, 0.55, 0.0, 0.47, 0.48, 0.07], "other_optical_frequencies_cm-1": [84, 86, 103, 105, 111, 114, 117, 125, 125, 126, 135, 137, 145, 159, 165, 180, 181, 185, 205, 206, 207, 216, 219, 220, 231, 233, 237, 240, 242, 245, 245, 267, 275, 278, 290, 291, 294, 297, 298, 302, 312, 326, 347, 351, 351, 352, 371, 380, 389, 397, 406, 412, 431, 435, 460, 466, 476, 478, 478, 486, 491, 506, 548, 676, 679, 684, 711, 721, 725, 736, 752, 761, 780, 785, 786, 792, 795, 807, 824, 835], "highest_polar_longitudinal_frequency_cm-1": 808}, "measured": ["Measured: refractive index 2.044 (at 589 nm)."], "structure": {"cell": {"a": 12.104}, "sites": [["Mn", "24c", 0.125, 0, 0.25], ["Fe", "16a", 0, 0, 0], ["Ge", "24d", 0.375, 0, 0.25], ["O", "96h", 0.0304, 0.0544, 0.6539]], "relaxed_in": "r²SCAN+U (U = 1.7 eV on Mn and 2.5 eV on Fe)", "starting_structure": "a measured one from the Crystallography Open Database"}, "ground_state": {"method": "r²SCAN+U", "program": "dft", "energy_above_hull_meV_per_atom": 16, "magnetic_order": "ferrimagnetic"}, "notes_on_the_results": {"notes": ["Of the 15.3 that the ions add to the mean permittivity, 3.44 comes from the vibration at 239 cm⁻¹ (kinetic energy 58% O and 32% Fe), 3.00 from that at 113 cm⁻¹ (78% Mn and 15% Ge) and 2.76 from that at 65 cm⁻¹ (28% Mn, 27% O, 26% Ge and 19% Fe). The polar vibrations' mean frequency, weighted by what each adds and taken over inverse squares, is 117 cm⁻¹.", "The lowest optical vibration's kinetic energy is 28% Mn, 27% O, 26% Ge and 19% Fe, and the highest one's 85% O and 14% Ge.", "The structure's symmetry forbids piezoelectricity.", "For comparison, the crystal was relaxed again and calculated wholly in PBEsol, with a U of 3.5 eV on Fe and 3.9 eV on Mn. Its volume there is 0.1% larger. Its gap on the k-mesh is then 1.85 eV. That gives a mean electronic permittivity of 4.97 and a static one of 21.0, with the lowest vibration at 62 cm⁻¹. That relaxation, and any run in PBEsol with phonons or Berry phases, count in this record's times, but not in its values."]}, "run_times": {"this_property": ["r²SCAN+U finite-difference Γ-point phonons with their ground state (80 atoms, 3×3×3 k-mesh, spin-polarised): 20 min on 16 vCPUs (Intel Xeon).", "r²SCAN+U single point with Berry-phase polarisation, 12 runs (80 atoms, 3×3×3 k-mesh, spin-polarised): 41 s to 2.9 min each on 16 vCPUs, summing to 25 min.", "HSE06 single point (80 atoms, 2×2×2 k-mesh, spin-polarised): 2.3 min on 16 vCPUs (Intel Xeon).", "HSE06 DFPT permittivity and Born charges with their ground state (80 atoms, 2×2×2 k-mesh, further k-points of its own for the field's response, spin-polarised): 19 min on 32 vCPUs (Intel Xeon).", "PBEsol+U single point, 2 runs (80 atoms, spin-polarised): 19 s (3×3×3 k-mesh) and 30 s (4×4×4 k-mesh) on 16 vCPUs (AMD EPYC).", "PBEsol+U relaxation (80 atoms, 3×3×3 k-mesh, spin-polarised, 5 steps): 32 s on 16 vCPUs (AMD EPYC).", "PBEsol+U single point with band energies, 2 runs (80 atoms, 4×4×4 k-mesh, spin-polarised): 34 s (bands at 2 k-points) and 35 s (bands at 8 k-points) on 16 vCPUs (AMD EPYC).", "PBEsol+U DFPT Γ-point phonons, permittivity and Born charges with their ground state (80 atoms, 3×3×3 k-mesh, further k-points of its own for the field's response, spin-polarised): 17 min on 16 vCPUs (Intel Xeon).", "Together these used 28 vCPU-hours."]}}